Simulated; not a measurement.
{"series": "The resistivity of foreign atoms on the Ni site 4c (number 2) of Ni2Si", "what_changes": "the foreign element", "about": "These values are gathered from the members' own records, and the series may have further members that aren't given here. A pair of members is compared in the methods that have both. The methods disagree on it if two put it in opposite orders, each by more than any stated margin, and it's otherwise too close to tell if one is within that margin. Signs are counted likewise. A percentage is null where the mean size is within the margin. Agreement between methods doesn't show that they're right.", "quantities": [{"quantity": "the added resistivity in the dilute limit, in µΩ·cm per at.%, as a mean over directions", "methods_and_checks": ["The cold residual resistivity of a lone relaxed defect, by plane-wave PAW DFT, with no spin–orbit coupling. This method passed its lab check on elemental metals. The main method differed from the measured residual resistivities of 67 solutes and vacancies, in 12 elemental metals, by 30% on average, where our limit for passing is 35%. The 6 vacancies were off by a factor of 1.6 on average (5 too high), and the 12 solutes in cobalt by a factor of 1.6 on average (11 too low). The worst was a magnetic solute, too low by a factor of 4.9 in r²SCAN, but within a quarter in three other functionals. The main method differed from 6 less certain values, among them Ru's only two, by a factor of 2.3 on average. We found no measurement for Rh, Ir or a compound."], "members": [{"member": "H bound to a vacancy on the Ni site 4c (number 2)", "r²SCAN": 11.9, "PBEsol": 11.6, "RPBE": 11.7, "LAK": 12.6}, {"member": "B bound to a vacancy on the Ni site 4c (number 2)", "note": "A host atom has moved 0.66 Å from its site, so the name says only how the defect began, and the method is less reliable for it. Another form lies within 0.04 eV, and may be the real one.", "r²SCAN": 29.3, "PBEsol": 29.4, "RPBE": 29.8, "LAK": 30.2}, {"member": "C bound to a vacancy on the Ni site 4c (number 2)", "r²SCAN": 33.6, "PBEsol": 33.7, "RPBE": 34.5, "LAK": 34.3}, {"member": "O bound to a vacancy on the Ni site 4c (number 2)", "note": "Another form lies within 0.04 eV, and may be the real one.", "r²SCAN": 33.0, "PBEsol": 32.8, "RPBE": 33.2, "LAK": 33.9}, {"member": "F bound to a vacancy on the Ni site 4c (number 2)", "r²SCAN": 24.6, "PBEsol": 24.3, "RPBE": 24.2, "LAK": 25.4}, {"member": "Al", "r²SCAN": 15.1, "PBEsol": 14.9, "RPBE": 14.7, "LAK": 15.8}, {"member": "P", "note": "In r²SCAN it's only metastable, since the same atoms are 0.44 eV lower as a pair: P on one of Si's sites, near Si on the Ni site 4c (number 2).", "r²SCAN": 30.5, "PBEsol": 30.5, "RPBE": 30.7, "LAK": 31.5}, {"member": "Cl", "r²SCAN": 38.8, "PBEsol": 38.7, "RPBE": 38.8, "LAK": 39.7}, {"member": "Ti", "r²SCAN": 42.5, "PBEsol": 43.1, "RPBE": 43.5, "LAK": 42.7}, {"member": "Co", "note": "Its final runs have a smearing of 0.03 eV, in place of our usual 0.1, unless this note says otherwise.", "r²SCAN": 3.83, "PBEsol": 3.61, "RPBE": 3.8, "LAK": 4.24}, {"member": "Cu", "r²SCAN": 3.21, "PBEsol": 3.03, "RPBE": 3.12, "LAK": 3.64}, {"member": "Ge", "r²SCAN": 19.4, "PBEsol": 19.5, "RPBE": 19.7, "LAK": 20.1}, {"member": "W", "r²SCAN": 35.2, "PBEsol": 35.3, "RPBE": 36.0, "LAK": 35.4}, {"member": "Pt", "r²SCAN": 3.22, "PBEsol": 3.22, "RPBE": 3.08, "LAK": 3.32}], "agreement": {"margin": 0.1, "all methods": {"on_each_member's_sign": {"agree": 14, "disagree": 0}, "on_each_pair's_order": {"agree": 90, "disagree": 1}}, "PBEsol against r²SCAN": {"on_each_member's_sign": {"agree": 14, "disagree": 0}, "on_each_pair's_order": {"agree": 90, "disagree": 0, "too_close_to_tell": 1}, "mean_difference": -0.0357, "mean_absolute_difference_as_percent_of_the_mean_size": 0.8, "mean_absolute_difference_in_changes_between_members_as_percent_of_their_mean_size": 1.6}, "RPBE against r²SCAN": {"on_each_member's_sign": {"agree": 14, "disagree": 0}, "on_each_pair's_order": {"agree": 90, "disagree": 0, "too_close_to_tell": 1}, "mean_difference": 0.189, "mean_absolute_difference_as_percent_of_the_mean_size": 1.6, "mean_absolute_difference_in_changes_between_members_as_percent_of_their_mean_size": 3.3}, "LAK against r²SCAN": {"on_each_member's_sign": {"agree": 14, "disagree": 0}, "on_each_pair's_order": {"agree": 90, "disagree": 0, "too_close_to_tell": 1}, "mean_difference": 0.617, "mean_absolute_difference_as_percent_of_the_mean_size": 2.7, "mean_absolute_difference_in_changes_between_members_as_percent_of_their_mean_size": 2.1}}}]}